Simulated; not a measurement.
{"formula": "Hf4CN", "space_group": "Imma", "property": "orbital make-up of the electronic states", "method": {"name": "r²SCAN, with Löwdin's projections of the states", "program": "our DFT code", "known_error": "In our tests on 61 crystals, our DFT code and VASP agreed within 0.05 eV on a centre and 1 point on a share nine times in ten, but another choice of orbitals often changes a share by 10 to 60% of itself, and typically moves a centre by 0.1 eV, or by 0.3 for an early metal's d and 0.7 for a metal's p."}, "notes": ["Our DFT code projects the states on free atoms' orbitals, made orthogonal by Löwdin's method, and our own script averages over energy, so counts and shares are approximate.", "A shell's centre is the mean energy of the middle 80% of its filled states, over all its element's atoms, and its marks are the means around their 10% and 90% points. Its count includes its share of the bonds, so a formally empty shell has one too.", "What a shell has below the lowest energy that is counted, as in the 2s bands of N, O and F, is left out, so its count can be short.", "Energies are from the Fermi level, and states are counted down to −12 eV. A shell may have gaps between its marks, so its centre is a mean and needn't be a level. Weight in a distant band can pull a mark far out, and the centre too.", "Densities of states are of both spins, and are converged to about 5%, except beside narrow peaks and in dips. Those at the Fermi level are averaged over about 0.1 eV, so beside a steep edge they take in its tail.", "The rest of the states lies in shells that aren't named, such as most elements' outer s, or in no orbital, as between the atoms. Most metals' empty p shells aren't projected on, so their neighbours' counts and shares take in part of that weight.", "These states are calculated without spin–orbit coupling, which would split Hf 5d."], "values": {"filled_shells": {"Hf 5d": {"electrons_per_atom": 2.8, "centre_eV": -2.64, "lower_mark_eV": -6.4, "upper_mark_eV": -0.5}, "C 2p": {"electrons_per_atom": 3.3, "centre_eV": -4.02, "lower_mark_eV": -5.6, "upper_mark_eV": -2.4}, "N 2p": {"electrons_per_atom": 4.0, "centre_eV": -5.67, "lower_mark_eV": -6.7, "upper_mark_eV": -3.7}}, "states_at_the_fermi_level_per_eV_per_atom": 0.61, "mean_states_per_eV_per_atom_in_ranges_from_the_fermi_level": {"−1.5 to 0 eV": 0.49, "−0.3 to 0 eV": 0.39, "0 to 0.3 eV": 0.55, "0 to 1.5 eV": 0.54}, "shares_at_the_fermi_level_percent": {"Hf 5d": 91, "C 2p": 2, "N 2p": 1, "the rest": 6}, "states_at_the_fermi_level_per_eV_per_atom_of_its_element": {"Hf 5d": 0.83, "C 2p": 0.056, "N 2p": 0.053}}, "structure": {"cell": {"a": 6.457, "b": 6.476, "c": 9.102}, "sites": [["Hf", "8h", 0, 0.0091, 0.2473], ["Hf", "8i", 0.2447, 0.25, 0.0031], ["C", "4a", 0, 0, 0], ["N", "4c", 0.25, 0.25, 0.25]], "relaxed_in": "r²SCAN", "starting_structure": "a calculated one from the Alexandria database"}, "ground_state": {"method": "r²SCAN", "program": "our DFT code", "energy_above_hull_meV_per_atom": 52, "magnetic_order": "none"}, "notes_on_the_results": {"notes": ["Within 1.5 eV of the Fermi level the density of states, per eV and atom and averaged over about 0.1 eV, is highest (0.86) at +0.75 eV. It stays above half of that from −0.13 to +1.13 eV. Within 1.5 eV of the Fermi level it is lowest (0.11) at +1.40 eV.", "The remaining notes are on the crystal's structure and ground state.", "Another structure of this formula, one from Alexandria in space group I4_1md, lies 14 meV per atom below the crystal."]}, "run_times": {"this_property": ["Our DFT code, r²SCAN single point with density of states (12 atoms, 8×8×8 k-mesh, 14×14×14 k-mesh for the density of states): 75 s on 16 vCPUs (AMD EPYC)."]}}